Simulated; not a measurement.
{"formula": "Tm2Fe12P7", "space_group": "P-6", "property": "magnetic moments under pressure", "method": {"name": "r²SCAN, from cells of slightly less and more volume with the shape and atoms relaxed, at 0 K", "program": "our DFT code", "known_error": "In our tests of r²SCAN on three strongly magnetic metals, the net moment's fall with pressure was within 12% of the measured one in two of them, but three times too small in YFe₂, and in 29 crystals whose d ln m/d ln V was 1 or more, another meta-GGA found no magnetic order in half, and typically differed by a factor of two in the rest; none of those tests used our PAW files with 4f in the core."}, "notes": ["The remaining notes are on the crystal's structure and ground state.", "Tm is calculated as trivalent, with its 4f electrons held in the core, so their moment and levels are left out. Its PAW file is pslibrary's, regenerated with an added f projector that was set by agreement with VASP.", "r²SCAN puts the magnetic metals Cr, Fe and Co too low in energy beside many of their compounds, so one that has been made can seem unstable, most of all where that element is among its competing phases.", "r²SCAN can give a metal moments that are too large, or that the real one lacks, and can choose the wrong order."], "caution": "Some of these results are doubtful; see the notes after them.", "structure": {"cell": {"a": 9.205, "c": 3.536}, "sites": [["Tm", "1a", 0, 0, 0], ["Tm", "1d", "1/3", "2/3", 0.5], ["Fe", "3j", 0.0961, 0.3834, 0], ["Fe", "3j", 0.3942, 0.2222, 0], ["Fe", "3k", 0.0581, 0.7697, 0.5], ["Fe", "3k", 0.5406, 0.1153, 0.5], ["P", "1e", "2/3", "1/3", 0], ["P", "3j", 0.0766, 0.6202, 0], ["P", "3k", 0.2621, 0.055, 0.5]], "relaxed_in": "r²SCAN", "starting_structure": "a calculated one from the Materials Project"}, "values": {"log_moment_slope_with_log_volume": null, "hydrostatic_bulk_modulus_GPa": null}, "ground_state": {"method": "r²SCAN", "program": "our DFT code", "energy_above_hull_meV_per_atom": 25, "magnetic_order_without_4f_moments": "antiferromagnetic", "kind_of_order_is_decided_in_this_method": false}, "notes_on_the_results": {"notes": ["Under pressure the cell's shape doesn't follow smoothly, so the numbers that follow may be far off, and don't count as results. With 2% less and more volume (steps of 0.02 in ln V), and the shape and atoms relaxed, in the same magnetic order, the pressure changes by +6.33 and −4.83 GPa, which is a bulk modulus of 279 GPa. Each 1% of volume changes a by 0.13% and c by 0.74%. The integral of the spin density's size, which is 1.21 μB per atom, changes by −5.95% when squeezed and by +10.13% when stretched, but some spins turn over, so no slope is given.", "Its elastic constants didn't settle whether the structure is mechanically stable, and these results are for it with its symmetry kept.", "The remaining notes are on the crystal's structure and ground state.", "The magnetic order is undecided, since the lowest states are too close to rank with confidence.", "In its magnetic order, a distortion strains the crystal by up to 0.4% and shifts atoms by up to 0.05 Å, which is averaged out in the structure that is given."]}, "run_times": {"this_property": ["Our DFT code, r²SCAN relaxation in a fixed cell, 9 runs (42 atoms, 168 k-points, spin-polarised): from 4.5 min (2 steps) to 27 min (15 steps) on 16 vCPUs (AMD EPYC), summing to 2.6 h."]}}